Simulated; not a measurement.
{"formula": "Pr7Pt3", "space_group": "P6_3mc", "property": "phonon-limited electrical resistivity", "method": {"name": "Harmonic phonons and their coupling to the electrons by linear response in r²SCAN, without spin–orbit coupling, and then the Boltzmann equation, whose result our own script scales to the converged plasma energy", "program": "our DFT code", "known_error": "In our tests it gave 0.35 to 1.6 times the measured resistivities of 37 compounds, and typically 0.85 times, but no crystal in those tests has 4f moments."}, "notes": ["The mesh of phonons stands for a supercell 13 Å wide. The electrons' smearing of 0.4 eV, with which the phonons were calculated, can hide a weak charge-density wave. For the sums over the Fermi surface, the phonons and their coupling were interpolated onto a much denser mesh.", "The resistivity that is given without an axis is the inverse of the conductivity's mean over directions, the mean free path is a mean too, and the plasma energy a root mean square.", "The 4f moments of Pr, which would scatter the carriers too, are left out. Spin–orbit coupling is left out, which may matter with Pt.", "In our tests on 20 superconductors, λ in r²SCAN was typically 1.5 times the value inferred from experiment.", "The remaining notes are on the crystal's structure and ground state.", "Pr is calculated as trivalent, with its 4f electrons held in the core, so their moment and levels are left out. Its PAW file is pslibrary's, regenerated with an added f projector that was set by agreement with VASP.", "The ground state's values with spin–orbit coupling are our DFT code's without it, plus the changes that VASP finds in r²SCAN, since our DFT code can't add it with our PAW files that hold 4f electrons in the core."], "caution": "Some of these results are doubtful; see the notes after them.", "structure": {"cell": {"a": 10.256, "c": 6.533}, "sites": [["Pr", "2b", "1/3", "2/3", 0], ["Pr", "6c", 0.1267, 0.8733, 0.2127], ["Pr", "6c", 0.4631, 0.5369, 0.5186], ["Pt", "6c", 0.1891, 0.8109, 0.7674]], "relaxed_in": "r²SCAN", "starting_structure": "a calculated one from the Materials Project"}, "values": {"resistivity_300K_microohm_cm": 270, "resistivity_by_axis_300K_microohm_cm": {"a": 300, "c": 230}, "resistivity_rise_300K_percent_per_K": 0.34, "resistivity_77K_microohm_cm": 61, "resistivity_of_8nm_wire_along_best_of_three_axes_300K_microohm_cm": 260, "current_weighted_mean_free_path_300K_nm": 1.3, "drude_lifetime_300K_fs": 5.4, "electronic_thermal_conductivity_by_wiedemann_franz_300K_W_per_m_K": 2.7, "plasma_energy_eV": 1.8, "plasma_energy_by_axis_eV": {"a": 1.8, "c": 2.0}, "root_mean_square_fermi_speed_1e6_m_per_s": 0.21, "states_of_both_spins_at_fermi_level_per_eV_per_atom": 0.87, "electron_phonon_coupling_lambda": 0.64, "transport_electron_phonon_coupling": 0.64, "phonon_energy_below_which_half_of_the_transport_coupling_lies_meV": 7.6, "phonon_energy_below_which_half_of_the_resistivity_at_77K_lies_meV": 7.2}, "ground_state": {"method": "r²SCAN", "program": "our DFT code", "energy_above_hull_meV_per_atom": 0, "magnetic_order_without_4f_moments": "none"}, "notes_on_the_results": {"notes": ["The density of states is averaged over much less than 0.1 eV, and a mean over that range differs from it.", "In μΩ cm, the resistivity is 1207 times the transport coupling, λ_tr, over the square of the plasma energy in eV, times 0.99 for how fully 300 K excites the phonons, and times 1.17 for the rest: the current favours the states that scatter least, and the bands change within kT of the Fermi level. The rise with temperature and the value at 77 K are by Ziman's formula, which at 77 K lay 10 to 80% above the full Boltzmann equation in our tests.", "The mean free path is so short that a real crystal's resistivity would begin to saturate, below the value given. The wire is a square one along c, the best of three directions at right angles, whose walls scatter every electron diffusely. Wires in other directions may differ: in our two tests on cubic metals, they gave up to 7% more in NiAl, and about twice as much in ReO₃.", "The mean free path isn't scaled to the converged plasma energy, and its convergence with the mesh for the Fermi surface wasn't checked. With an eighth of the points on the mesh for the Fermi surface, the resistivity comes out within 1%, and the wire's differs by under 1%. The density of states on the mesh for the Fermi surface is 4% below the converged one, so λ is probably about as much too low. The figure that is given for the states at the Fermi level is the converged one, and not the mesh's. The phonons' own mesh wasn't refined."]}, "run_times": {"this_property": ["Our DFT code, r²SCAN single point, 2 runs (20 atoms): 37 s (36 k-points) and 76 s (200 k-points) on 4 vCPUs.", "Our DFT code, r²SCAN relaxation (20 atoms, 96 k-points, 2 steps): 4 s on one H100 GPU.", "Our DFT code, r²SCAN DFPT electron–phonon coupling with its ground state, Boltzmann resistivity and Eliashberg equations (20 atoms, 6×6×6 k-mesh, 2×2×2 q-mesh, 14×14×14 fine k- and q-mesh): 68 min on 60 vCPUs (Intel Xeon).", "Together these used 68 vCPU-hours and 4 s of an H100."]}}